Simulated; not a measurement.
{"formula": "La2Ru12P7", "space_group": "P-6", "property": "plasma frequency and Fermi velocity", "method": {"name": "r²SCAN", "program": "The DFT code and BoltzTraP2 26.3.1", "known_error": "In our tests on 28 metals, its plasma frequencies missed the measured ones by 13% in the median and were mostly too high, most of all in the magnets Fe and FeSn, at 1.7 and 2.6 times the measured."}, "notes": ["BoltzTraP2 interpolated the bands from 216 irreducible k-points. The sums over the Fermi surface are at 300 K, without spin–orbit coupling. The plasma frequency is Drude's, unscreened. All electrons are taken to have one mean free path λ, which isn't calculated. Correlations that make electrons heavier are left out."], "values": {"plasma_frequency_eV": 1.94, "rms_fermi_velocity_1e5_m_per_s": 2.22, "resistivity_times_mean_free_path_1e-16_ohm_m2": 31.6, "lowest_plasma_frequency_eV": 1.29, "highest_plasma_frequency_eV": 2.83, "resistivity_times_mean_free_path_along_best_axis_1e-16_ohm_m2": 16.0, "resistivity_times_mean_free_path_along_worst_axis_1e-16_ohm_m2": 61.2}, "structure": {"cell": {"a": 9.458, "c": 3.961}, "sites": [["La", "1a", 0, 0, 0], ["La", "1d", "1/3", "2/3", 0.5], ["Ru", "3j", 0.0882, 0.398, 0], ["Ru", "3j", 0.3979, 0.2236, 0], ["Ru", "3k", 0.0565, 0.7725, 0.5], ["Ru", "3k", 0.5482, 0.1278, 0.5], ["P", "1e", "2/3", "1/3", 0], ["P", "3j", 0.0858, 0.646, 0], ["P", "3k", 0.2746, 0.0477, 0.5]], "relaxed_in": "r²SCAN", "starting_structure": "a calculated one from the Alexandria database"}, "ground_state": {"method": "r²SCAN", "program": "dft", "energy_above_hull_meV_per_atom": 0, "magnetic_order": "none"}, "notes_on_the_results": {"notes": ["The plasma frequency is 1.29 eV in the ab plane and 2.83 along c, with a root mean square of 1.94. On their own k-mesh, these sums have 0.43 states per eV and atom at the Fermi level.", "The resistivity times λ is 61.2 × 10⁻¹⁶ Ω m² in the ab plane and 16.0 along c, with a harmonic mean of 31.6."]}, "run_times": {"this_property": ["r²SCAN single point with band energies, 5 runs (21 atoms, 250 k-points): from 14 s (bands at 35 k-points) to 1.7 min (bands at 320 k-points) on 16 vCPUs (AMD EPYC), summing to 4.8 min.", "BoltzTraP2, band interpolation and Boltzmann transport, 3 runs (21 atoms, 10 bands): from 4 s (35 irreducible k-points) to 5 s (216 irreducible k-points) on 4 vCPUs (AMD EPYC), summing to 13 s.", "Together these used 78 vCPU-minutes."]}}